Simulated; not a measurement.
{"formula": "Sr2Ni5Si4", "space_group": "C2/m", "property": "electric field gradients and quadrupole couplings", "method": {"name": "r²SCAN", "program": "our DFT code", "known_error": "In our tests on 74 crystals, 83 quadrupole couplings of various elements lay typically 10% from the measured ones, and within 25% four times in five, though small ones can be far off."}, "notes": ["The gradients are for atoms at rest. Vzz is the tensor's principal value of largest size. A coupling is the size of eQVzz/h, for the isotope's tabulated quadrupole moment Q (Stone, IAEA, INDC(NDS)-0833, 2021). A site's number counts its element's sites in the structure's order."], "caution": "Some of these results are doubtful; see the notes after them.", "structure": {"cell": {"a": 11.955, "b": 3.906, "c": 9.021, "beta": 118.57}, "sites": [["Sr", "4i", 0.3155, 0, 0.352], ["Ni", "2a", 0, 0, 0], ["Ni", "4i", 0.1659, 0, 0.92], ["Ni", "4i", 0.4632, 0, 0.7919], ["Si", "4i", 0.0305, 0, 0.3154], ["Si", "4i", 0.3627, 0, 0.9523]], "relaxed_in": "r²SCAN", "starting_structure": "a guess, made by putting other elements into a structure that a learned potential had relaxed, and scaling its cell"}, "values": {"sites": {"Sr": {"Vzz_1e21_V_per_m2": -2.87, "asymmetry": 0.06, "isotope": "87Sr", "quadrupole_coupling_size_MHz": 21.2, "highest_NQR_line_MHz": 3.53}, "Ni1": {"Vzz_1e21_V_per_m2": -3.45, "asymmetry": 0.15, "Vzz_axis": "towards a neighbouring Ni", "isotope": "61Ni", "quadrupole_coupling_size_MHz": 13.5, "highest_NQR_line_MHz": 6.78}, "Ni2": {"Vzz_1e21_V_per_m2": -2.71, "asymmetry": 0.3, "Vzz_axis": "towards a neighbouring Ni", "isotope": "61Ni", "quadrupole_coupling_size_MHz": 10.6, "highest_NQR_line_MHz": 5.38}, "Ni3": {"Vzz_1e21_V_per_m2": -1.43, "asymmetry": 0.4, "Vzz_axis": "along b", "isotope": "61Ni", "quadrupole_coupling_size_MHz": 5.6, "highest_NQR_line_MHz": 2.87}, "Si1": {"Vzz_1e21_V_per_m2": 3.9, "asymmetry": 0.78}, "Si2": {"Vzz_1e21_V_per_m2": -1.82, "asymmetry": 0.46}}}, "ground_state": {"method": "r²SCAN", "program": "our DFT code", "energy_above_hull_meV_per_atom": 13, "magnetic_order": "none"}, "notes_on_the_results": {"notes": ["By Löwdin's projections, Ni1's d orbitals hold 8.87 electrons, and dxy + dx²−y² − (dxz + dyz)/2 − dz² is −0.03, with z along the axis of Vzz; Ni2's d orbitals hold 8.89 electrons, and dxy + dx²−y² − (dxz + dyz)/2 − dz² is +0.03, with z along the axis of Vzz; Ni3's d orbitals hold 8.88 electrons, and dxy + dx²−y² − (dxz + dyz)/2 − dz² is +0.06, with z along the axis of Vzz. These counts move charge from anions to cations, so they compare only between sites with like neighbours, and to about 0.03 electron. A positive imbalance makes Vzz more positive, but uneven p orbitals, which aren't counted, often outweigh it.", "The gradient at Ni1, Ni2 and Ni3 is less sure than the known error says. In our repeats of gradients over 0.3 × 10²¹ V/m² that passed our other checks, our DFT code's and VASP's sizes differed by over a quarter at 17 of 48 sites of Ni and 12 of 44 of Ir, against 4% of all others.", "At Sr, Si1 and Si2, a coarser mesh of k-points may change the gradient by up to a quarter, or by 0.04 × 10²¹ V/m² where it is small."]}, "run_times": {"this_property": ["Our DFT code, r²SCAN single point with electric field gradients, 2 runs (11 atoms): 16 s (525 k-points) and 22 s (1,080 k-points) on 16 vCPUs (AMD EPYC).", "Our DFT code, r²SCAN single point (11 atoms, 525 k-points): 21 s on 16 vCPUs (AMD EPYC).", "Together these used 16 vCPU-minutes."]}}